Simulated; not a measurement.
{"formula": "K6ZnS4", "space_group": "P6_3mc", "property": "orbital make-up of the electronic states", "method": {"name": "r²SCAN+rVV10, with Löwdin's projections of the states", "program": "our DFT code", "known_error": "In our tests on 61 crystals, our DFT code and VASP agreed within 0.05 eV on a centre and 1 point on a share nine times in ten, but another choice of orbitals often changes a share by 10 to 60% of itself, and typically moves a centre by 0.1 eV, or by 0.3 for an early metal's d and 0.7 for a metal's p."}, "notes": ["Our DFT code projects the states on free atoms' orbitals, made orthogonal by Löwdin's method, and our own script averages over energy, so counts and shares are approximate.", "A shell's centre is the mean energy of the middle 80% of its filled states, over all its element's atoms, and its marks are the means around their 10% and 90% points. Its count includes its share of the bonds, so a formally empty shell has one too.", "In our tests against measurement (in arXiv:1505.05245 and arXiv:2007.11150), r²SCAN put the d states of Zn and Cd 1.6 to 3.2 eV too high.", "Energies are from the valence-band top, and states are counted down to −17 eV. A shell may have gaps between its marks, so its centre is a mean and needn't be a level. Weight in a distant band can pull a mark far out, and the centre too.", "The shares of the highest filled and the lowest empty state are means over any states that are degenerate with them. Those within 0.3 eV can differ, since a flatter band nearby can outweigh that state.", "The remaining notes are on the crystal's structure and ground state.", "The gap in r²SCAN+rVV10 is typically 20 to 30% too narrow, by our tests."], "caution": "Some of these results are doubtful; see the notes after them.", "values": {"filled_shells": {"K 3p": {"electrons_per_atom": 6.0, "centre_eV": -13.22, "lower_mark_eV": -13.5, "upper_mark_eV": -13.0}, "Zn 3d": {"electrons_per_atom": 10.0, "centre_eV": -5.34, "lower_mark_eV": -5.4, "upper_mark_eV": -5.2}, "S 3p": {"electrons_per_atom": 5.4, "centre_eV": -0.79, "lower_mark_eV": -2.2, "upper_mark_eV": -0.2}}, "shares_within_0.3_eV_of_the_valence_band_top_percent": {"S 3p": 93, "Zn 3d": 3, "the rest": 5}, "shares_within_0.3_eV_of_the_conduction_band_bottom_percent": {"S 3p": 6, "the rest": 94}, "shares_of_the_highest_filled_state_percent": {"S 3p": 95, "Zn 3d": 3, "the rest": 3}, "shares_of_the_lowest_empty_state_percent": {"S 3p": 1, "the rest": 99}}, "structure": {"cell": {"a": 9.741, "c": 7.548}, "sites": [["K", "6c", 0.1471, 0.8529, 0], ["K", "6c", 0.4731, 0.5269, 0.3189], ["Zn", "2b", "1/3", "2/3", 0.7032], ["S", "2b", "1/3", "2/3", 0.0221], ["S", "6c", 0.1977, 0.8023, 0.6048]], "relaxed_in": "r²SCAN+rVV10", "starting_structure": "a calculated one from the Materials Project"}, "ground_state": {"method": "r²SCAN+rVV10", "program": "our DFT code", "energy_above_hull_meV_per_atom": 0, "magnetic_order": "none"}, "notes_on_the_results": {"notes": ["The highest energy at which K 3p holds most of the states is −12.89 eV, and the next band begins 1.75 eV above that.", "The rest of the states lies in shells that aren't named, such as most elements' outer s, or in no orbital, as between the atoms. At the conduction-band bottom it is so large that the named shells are a poor description. Most metals' empty p shells aren't projected on, so their neighbours' counts and shares take in part of that weight."]}, "run_times": {"this_property": ["Our DFT code, r²SCAN+rVV10 single point with density of states (22 atoms, 36 k-points, 392-point k-mesh for the density of states): 39 s on 16 vCPUs (AMD EPYC)."]}}